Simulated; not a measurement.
{"formula": "Mn2(SO4)3", "space_group": "C2/c", "property": "orbital make-up of the electronic states", "method": {"name": "r²SCAN+U (U = 1.7 eV on Mn), with Löwdin's projections of the states", "program": "our DFT code", "known_error": "In our tests on eleven compounds of Cr to Ni, VASP's U, which acts on other orbitals than our DFT code's, gave the d states 1 to 9 points more of the valence edge, in one made the lowest empty state another band's, and moved the d states' centre up by up to 0.4 eV and the anion's p down by up to 0.6 in the five where those were compared, while another choice of orbitals often changes a share by 10 to 60% of itself."}, "notes": ["Our DFT code projects the states on free atoms' orbitals, made orthogonal by Löwdin's method, and our own script averages over energy, so counts and shares are approximate.", "A shell's centre is the mean energy of the middle 80% of its filled states, over all its element's atoms, and its marks are the means around their 10% and 90% points. Its count includes its share of the bonds, so a formally empty shell has one too.", "What a shell has below the lowest energy that is counted, as in the 2s bands of N, O and F, is left out, so its count can be short.", "Energies are from the valence-band top, and states are counted down to −12 eV. A shell may have gaps between its marks, so its centre is a mean and needn't be a level. Weight in a distant band can pull a mark far out, and the centre too.", "The U lowers the filled states of the shell that it acts on and raises the empty ones, so these figures depend on its size.", "The shares of the highest filled and the lowest empty state are means over any states that are degenerate with them. Those within 0.3 eV can differ, since a flatter band nearby can outweigh that state.", "The rest of the states lies in shells that aren't named, such as most elements' outer s, or in no orbital, as between the atoms. Most metals' empty p shells aren't projected on, so their neighbours' counts and shares take in part of that weight.", "The remaining notes are on the crystal's structure and ground state.", "In our tests on oxides, the gap in r²SCAN with a U missed measured ones by 0.5 eV on average, and was about as often too wide as too narrow.", "r²SCAN+U can choose the wrong magnetic order, or give one to a crystal that really has none."], "caution": "The crystal's structure or ground state is in some doubt; see the notes after the results.", "values": {"filled_shells": {"Mn 3d": {"electrons_per_atom": 4.9, "centre_eV": -3.35, "lower_mark_eV": -6.4, "upper_mark_eV": -1.0}, "S 3p": {"electrons_per_atom": 1.2, "centre_eV": -6.25, "lower_mark_eV": -7.6, "upper_mark_eV": -2.8}, "O 2p": {"electrons_per_atom": 4.9, "centre_eV": -3.08, "lower_mark_eV": -7.5, "upper_mark_eV": -0.4}}, "shares_within_0.3_eV_of_the_valence_band_top_percent": {"O 2p": 88, "Mn 3d": 9, "the rest": 2}, "shares_within_0.3_eV_of_the_conduction_band_bottom_percent": {"Mn 3d": 54, "O 2p": 35, "S 3p": 2, "the rest": 9}, "shares_of_the_highest_filled_state_percent": {"O 2p": 73, "Mn 3d": 24, "the rest": 4}, "shares_of_the_lowest_empty_state_percent": {"Mn 3d": 54, "O 2p": 34, "S 3p": 2, "the rest": 10}, "other_spins_edge_below_the_valence_band_top_eV": 0.21, "other_spins_edge_above_the_conduction_band_bottom_eV": 2.49, "top_and_bottom_have_opposite_spins": false}, "structure": {"cell": {"a": 13.095, "b": 8.308, "c": 9.038, "beta": 120.29}, "sites": [["Mn", "8f", 0.1183, 0.2501, 0.0386], ["S", "4e", 0, 0.0288, 0.25], ["S", "8f", 0.1455, 0.3933, 0.6616], ["O", "8f", 0.02, 0.367, 0.6191], ["O", "8f", 0.0573, 0.1248, 0.1782], ["O", "8f", 0.0936, 0.0747, 0.8853], ["O", "8f", 0.1712, 0.3277, 0.5393], ["O", "8f", 0.1689, 0.4292, 0.1915], ["O", "8f", 0.2175, 0.3244, 0.8399]], "relaxed_in": "r²SCAN+U (U = 1.7 eV on Mn)", "starting_structure": "a calculated one from the Alexandria database"}, "ground_state": {"method": "r²SCAN+U", "program": "our DFT code", "energy_above_hull_meV_per_atom": 42, "magnetic_order": "ferromagnetic"}, "notes_on_the_results": {"notes": ["The remaining notes are on the crystal's structure and ground state.", "The crystal lies 42 meV per atom above another structure of this formula, one from the Materials Project in space group P2_1/c.", "The gap depends on the magnetic order: on the k-points of the final runs in r²SCAN+U, an order with opposed spins at +3.0 meV per Mn has a gap about 0.4 eV wider than the given order's.", "The electrons with a U may settle in several states, and this is the lowest that a search found in this cell."]}, "run_times": {"this_property": ["Our DFT code, r²SCAN+U single point with density of states (34 atoms, 4×4×4 k-mesh, 567-point k-mesh for the density of states, spin-polarised): 2.2 min on 16 vCPUs (AMD EPYC)."]}}